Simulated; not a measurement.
{"formula": "ScIBr", "space_group": "P2_1/m", "property": "refractive index and optical absorption", "method": {"name": "r²SCAN+rVV10 by independent particles, moved to HSE06's gap, without excitons, local fields, phonons or spin–orbit coupling", "program": "dft", "known_error": "We have no test on magnets, and in our tests on 54 other crystals with direct gaps over 1.2 eV, it missed the refractive index measured below the gap by 3% on average."}, "notes": ["In a magnet one shift for all transitions is crude, and those within an ion's own shell, which colour many such crystals, are missing. Local fields would lower the index and the absorption most for light polarised perpendicular to its layers. In our tests on four layered semiconductors, that index less the one within the layers was 0.2 to 0.6 too high, so a large birefringence may be half the real one, and a small one many times too small or of the wrong sign. If p, d or f levels of I form a band edge, spin–orbit coupling mixes them, which can brighten a weak or forbidden transition, though not one that parity forbids, and can shrink the spread between polarisations.", "The onsets share the error of HSE06's gap. We have no test on such magnets, and in our tests on 44 magnetic insulators of 3d metals HSE06 missed the measured gap by 0.7 eV on average.", "The remaining notes are on the crystal's structure and ground state.", "Without a U, the gap in r²SCAN+rVV10 of a compound with moments on an open d shell can be several times too narrow.", "r²SCAN+rVV10 can choose the wrong magnetic order, or give one to a crystal that really has none."], "caution": "Some of these results are doubtful; see the notes after them.", "structure": {"cell": {"a": 6.606, "b": 3.873, "c": 7.318, "beta": 95.76}, "sites": [["Sc", "2e", 0.2122, 0.25, 0.002], ["I", "2e", 0.8752, 0.25, 0.7141], ["Br", "2e", 0.6084, 0.25, 0.1976]], "relaxed_in": "r²SCAN+rVV10", "starting_structure": "a calculated one from the Alexandria database"}, "values": {"refractive_index_at_long_wavelengths": 3.19, "electronic_permittivity": 10.2, "refractive_index_at_589_nm": 2.32, "refractive_index_at_589_nm_by_polarisation": {"along b": 2.07, "nearly perpendicular to the ab plane": 2.27, "at 3° from a": 2.97}, "birefringence_at_long_wavelengths": 1.956, "birefringence_at_589_nm": 0.894, "abbe_number": null, "onset_of_direct_absorption_at_1_per_μm_eV": 0.66, "onset_above_band_gap_eV": 0.01, "onset_of_direct_absorption_at_10_per_μm_eV": 0.67, "direct_absorption_at_589_nm_per_μm": 29, "efficiency_of_an_ideal_solar_cell_0.5_μm_thick_by_direct_absorption_percent": 20.9}, "ground_state": {"method": "r²SCAN+rVV10", "program": "dft", "energy_above_hull_meV_per_atom": 8, "magnetic_order": "antiferromagnetic"}, "notes_on_the_results": {"notes": ["Every transition is moved up by 0.22 eV, which makes the least direct gap 0.66 eV, as in HSE06. That is also its band gap, to within 0.02 eV.", "The transition across r²SCAN+rVV10's least direct gap is weak: its Kane energy 2|p|²/m is 0.40 eV, as a mean over polarisations. No transition at that point up to 3.0 eV higher has a mean Kane energy of 1 eV. But absorption is strong just above that gap, so the transition across the least direct gap doesn't describe the edge.", "Some polarisation reaches 1 per μm at 0.66 eV, and at 0.98 eV all of them do, a spread of 0.33 eV. The first polarisation lies along b and the last perpendicular to the ab plane, 90° apart.", "Up to 8 eV, the mean ε₂, smoothed by 0.1 eV, has peaks of 15 at 0.7 eV, 3.3 at 1.5 eV, 5.7 at 2.2 eV and 5.8 at 6.8 eV.", "Light of 589 nm lies above the direct gap, so the index there is the real part of a complex one, which we haven't tested and which can change fast with the wavelength. The mean index doesn't rise from 656 nm to 486, where it is 2.69 and 1.28, so it has no Abbe number.", "Sunlight (AM1.5G) offers 61.1 mA/cm² above the band gap of 0.65 eV, of which a film 500 nm thick on a mirror, with no reflection at its front, absorbs 60.6. With only the radiative loss of a perfect absorber with that gap, a film's efficiency would be 20.9%.", "Where absorption is strong near so narrow a direct gap, a small error in that gap changes the index greatly, even at long wavelengths. So the index, the permittivity and any birefringence may be far off."]}, "run_times": {"this_property": ["HSE06 single point with band energies (12 atoms, 24 k-points, bands at 10 k-points, spin-polarised): 43 s on 16 vCPUs (AMD EPYC).", "r²SCAN+rVV10 single point with independent-particle optics (12 atoms, 108 k-points, 156 bands, k·p interpolation between the k-points, spin-polarised): 1.8 min on 16 vCPUs (Intel Xeon).", "r²SCAN+rVV10 single point with independent-particle optics (12 atoms, 108 k-points, 1 k-point for the optics, 37 empty bands, spin-polarised): 30 s on 16 vCPUs (AMD EPYC).", "Together these used 49 vCPU-minutes."]}}